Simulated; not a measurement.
{"step": "hfac* + NH3* → Hhfac* + NH2*", "abbreviations": {"Hhfac": "hexafluoroacetylacetone (enol), C5H2O2F6", "hfac": "hexafluoroacetylacetonate, C5HO2F6"}, "face": "Rh(111)", "about": "Part of a network of reactions for the thermal atomic layer deposition of Rh on itself. The slab was cut from the crystal at rev-vdW-DF2's lattice (a = 3.811 Å), and is 6.6 Å thick, with its lowest 50% of atoms held. In rev-vdW-DF2's tests of this slab with Cl, CO and an adatom, a finer k-mesh than the energies' moved an energy of adsorption by up to 0.01 eV (0.6%), a wider cell (where the site was the same) by 0.04 eV (2.1%), and more held layers by 0.06 eV (3.0%), where the percentages are of those energies' mean size. The clean slab has no moment in rev-vdW-DF2, but r²SCAN+rVV10 has a magnetic state that is 3 meV an atom lower, which isn't used.", "method": "Plane-wave PAW DFT in our DFT code. rev-vdW-DF2 made the structures and vibrations, from starts that learned potentials proposed, and r²SCAN+rVV10, optB88-vdW and RPBE are single points on those structures. optB88-vdW is close kin to rev-vdW-DF2, so their agreement shows little, and RPBE has no dispersion, so it binds large fragments too weakly. A star marks what is adsorbed. Each fragment is alone in its cell on a clean face, where a film that grows is crowded and rough. Energies are electronic, with no zero-point energy unless they say so. The slab is Rh100, with its lowest 50 atoms held, in a cell of 1.57 nm² by 25 Å, with a dipole correction. Its k-mesh is 2×2 shifted for structures and 3×3 for energies, which are extrapolated from a Gaussian smearing of 0.2 eV. Each energy had a search for lower electronic states. rev-vdW-DF2's also tested for a magnet, and the other methods have spin only where it found one. Wavenumbers are with the slab held still, so by the reduced mass the stretch of a bond to one of its atoms is too low, by up to about half where that atom is much the lighter. Reactants and products are each at their lowest found, and apart, from runs that aren't among those timed here. Atoms count as bonded within 1.22 times the sum of their covalent radii plus 0.1 Å, and hollows of different stacking aren't told apart.", "search": "The learned potential PET-MAD began 18 scans and 40 guesses with the bonds half made, and refined the lowest, which it also tried at 24 other places. Another learned potential climbed from 32 copies of the lowest tops. DFT tried 3 of the lowest paths, and a lower one may exist. Moves between sites and conformers are taken to be faster than the step. One calculator jumped between all these structures, which is the likely cause of any warning on its trajectory's energy.", "known_errors": ["Against 15 barriers of small molecules on Ru, Rh, Ir and NiAl, derived from measurements (three are those of functionals that match molecular beams, one of them RPBE), the mean absolute error was 0.41 eV (46% of the mean size) in rev-vdW-DF2, 0.50 (55%) in r²SCAN+rVV10, 0.35 (39%) in optB88-vdW and 0.16 (18%) in RPBE. On average rev-vdW-DF2 put the 7 from the gas 0.56 eV (77%) too low, the 5 splittings on the surface 0.29 eV (31%) too low and the 3 recombinations 0.28 eV (22%) too high. In rev-vdW-DF2, 29 differences between them of over 0.2 eV (0.87 on average) were 58% off, and 86% had the right sign. So rev-vdW-DF2 missed our pass mark (0.2 eV and 25%, with differences under 50% off and 85% right in sign). RPBE met it. Trends between faces are barely tested. No measured case had a halogen, a precursor or a large ligand, or was on Mo or a silicide.", "A random 162 steps were searched again on PET-MAD alone, about three times as hard and from another seed. In rev-vdW-DF2 its top was over 0.1 eV lower (about 14% of a typical barrier) in 24, and that much higher in 11. Only 10 of the lower ones were converged saddles that lead to the products, and those were at most 0.5 eV lower.", "As a test of the program alone, VASP made r²SCAN+rVV10 single points on the same structures for 1099 steps of smaller fragments without spin. Its barriers differed from our DFT code's by a mean 0.004 eV (0.6% of their mean size), and by at most 0.03."], "outcome": "The top is a saddle that was converged on DFT's forces, with a negative curvature along its mode. DFT relaxations from its two sides gave the structures before and after it. Those could stop at 0.05 eV/Å, so either may be a shelf and no true minimum.", "top_above_the_reactants_eV": {"rev-vdW-DF2": 0.83, "r²SCAN+rVV10": 0.87, "optB88-vdW": 0.83, "RPBE": 0.89, "range": "0.06 eV, 7% of their mean size (0.04 eV without RPBE)"}, "reaction_energy_eV": {"rev-vdW-DF2": 0.2, "r²SCAN+rVV10": 0.19, "optB88-vdW": 0.24, "RPBE": 0.3, "range": "0.11 eV, 47% of their mean size (0.05 eV without RPBE)", "signs": "agree"}, "rates": {"about": "By transition-state theory, at kT/h over the highest in free energy of the top and the two sides, with no tunnelling, diffusion or count of equivalent paths. Where two fragments meet, a constant is per site, and is to be multiplied by both coverages. The adsorbate's atoms vibrate harmonically on a rigid slab, with imaginary modes and those under 50 cm⁻¹ raised to that, which understates the entropy of what is loosely bound.", "°C": [200, 300, 400], "forward": {"rev-vdW-DF2_zero_point_change_to_the_top_eV": -0.07, "rev-vdW-DF2_prefactor_over_the_top_at_300_°C_per_s": "1.4e+12", "log10_rate_constant_per_s": {"rev-vdW-DF2": [4.0, 5.5, 6.5], "r²SCAN+rVV10": [3.6, 5.1, 6.2], "optB88-vdW": [4.1, 5.5, 6.5], "RPBE": [3.4, 4.9, 6.0], "range": [0.7, 0.6, 0.5], "range_without_RPBE": [0.5, 0.4, 0.3]}}, "backward": {"rev-vdW-DF2_zero_point_change_to_the_top_eV": -0.06, "rev-vdW-DF2_prefactor_over_the_top_at_300_°C_per_s": "2.7e+13", "log10_rate_constant_per_s": {"rev-vdW-DF2": [7.3, 8.4, 9.2], "r²SCAN+rVV10": [6.8, 8.0, 8.9], "optB88-vdW": [7.8, 8.8, 9.6], "RPBE": [7.8, 8.8, 9.6], "range": [1.0, 0.8, 0.7], "range_without_RPBE": [1.0, 0.8, 0.7]}}}, "in_rev-vdW-DF2": {"apart": {"hfac*": "O to 1 Rh; C to 1 Rh (×3); O to 2 Rh", "NH3*": "N to 1 Rh", "NH2*": "N to 2 Rh", "Hhfac*": "O to 1 Rh; C to 1 Rh (×3)"}, "along_the_path": {"before": {"eV_against_the_top_on_the_structures_mesh": -1.13, "parting_N15–H18_Å": 1.04, "forming_O1–H18_Å": 1.84, "bonded": "O to 1 Rh (×2); C to 1 Rh (×3); N to 1 Rh"}, "top": {"eV_against_the_top_on_the_structures_mesh": 0.0, "parting_N15–H18_Å": 2.2, "forming_O1–H18_Å": 1.0, "bonded": "O to 1 Rh (×2); C to 1 Rh (×3); N to 1 Rh"}, "after": {"eV_against_the_top_on_the_structures_mesh": -0.68, "parting_N15–H18_Å": 3.75, "forming_O1–H18_Å": 1.02, "bonded": "C to 1 Rh (×3); O to 1 Rh; N to 2 Rh"}}, "at_the_top": {"bonds_to_the_slab_Å": {"O1–Rh(s)": [2.34], "C2–Rh(s)": [2.11], "C3–Rh(s)": [2.17], "C5–Rh(s)": [2.15], "O6–Rh(s)": [2.05], "N15–Rh(s)": [1.98]}, "own_bonds_Å": {"O1–C2": 1.4, "C2–C3": 1.44, "C3–C5": 1.48, "C5–O6": 1.36, "C5–C7": 1.53, "C7–F8": 1.36, "C7–F9": 1.35, "C7–F10": 1.36, "C2–C11": 1.53, "C11–F12": 1.35, "C11–F13": 1.35, "C11–F14": 1.36}, "bader_charge_e": -0.96, "bader_charges_e": {"O1": -1.05, "C2": 0.44, "C3": -0.07, "C5": 0.54, "O6": -0.99, "C7": 1.74, "F8": -0.64, "F9": -0.64, "F10": -0.61, "C11": 1.75, "F12": -0.64, "F13": -0.61, "F14": -0.63, "N15": -0.97}, "work_function_eV": {"clean": 5.42, "with_it": 5.42}, "d_band_centre_of_the_bonded_atoms_when_clean_eV": -1.77, "largest_move_of_a_slab_atom_Å": 0.2, "wavenumbers_cm-1": "121i 50 58 59 62 71 79 101 104 139 191 199 208 229 256 291 295 317 369 412 421 439 462 486 509 548 556 561 595 647 684 707 744 755 791 810 886 931 982 1051 1058 1076 1094 1106 1164 1186 1226 1243 1395 1453 3053 3141 3331 3439", "structure_Å": "O1 0.00 0.00 2.27; C2 -0.34 -1.36 2.19; C3 -1.68 -1.89 2.15; H4 -1.81 -2.89 2.57; C5 -2.91 -1.06 2.07; O6 -2.69 0.28 1.97; C7 -3.95 -1.38 3.15; F8 -4.22 -2.71 3.22; F9 -5.11 -0.72 2.95; F10 -3.48 -1.01 4.37; C11 0.65 -2.13 3.05; F12 0.50 -3.47 2.94; F13 0.48 -1.81 4.36; F14 1.94 -1.83 2.75; N15 -0.89 2.77 2.09; H16 -1.81 2.96 2.50; H17 -0.18 3.32 2.57; H18 -0.81 0.58 2.35; Rh(s) 0.56 0.50 0.05; Rh(s) -0.76 -1.88 0.19; Rh(s) -3.51 -1.79 0.13; Rh(s) -2.22 0.55 -0.01; Rh(s) -0.82 2.86 0.12"}}, "notes": ["Whatever has over nine atoms other than H is in a wider cell than the rest. Each energy is taken against its own cell's clean slab."], "notes_on_the_results": {"doubts": ["The minimum just before the top, with the reactants side by side, lies 0.30 eV below them apart, so the barrier from there is that much higher."]}, "run_times": ["a search for a fragment's poses with the learned potential PET-MAD (114 atoms): 926 s on 16 vCPUs (AMD EPYC).", "a search for a step's saddles with the learned potential PET-MAD (118 atoms): 2,035 s on 16 vCPUs (AMD EPYC).", "rev-vdW-DF2 search for a saddle and its ends in our DFT code, with the learned potential PET-MAD choosing the steps, 2 runs (118 atoms): 1,024 to 2,629 s each on 16 vCPUs (AMD EPYC, Intel Xeon).", "rev-vdW-DF2 relaxation of a slab in our DFT code (100 atoms): 59 s on 16 vCPUs (AMD EPYC).", "rev-vdW-DF2 single point on a slab in our DFT code, with a search for lower electronic states, 3 runs (100 to 118 atoms): 37 to 1,243 s each on 16 vCPUs (AMD EPYC, Intel Xeon).", "r²SCAN+rVV10 single point on a slab in our DFT code, with a search for lower electronic states, 2 runs (100 to 118 atoms): 352 to 580 s each on 16 vCPUs (AMD EPYC).", "optB88-vdW single point on a slab in our DFT code, with a search for lower electronic states, 2 runs (100 to 118 atoms): 75 to 164 s each on 16 vCPUs (AMD EPYC).", "RPBE single point on a slab in our DFT code, with a search for lower electronic states, 2 runs (100 to 118 atoms): 57 to 92 s each on 16 vCPUs (AMD EPYC).", "searches for saddles and their ends with a learned potential, and not DFT (118 atoms): 20 s on one shared H100.", "rev-vdW-DF2 force constants of an adsorbate by finite differences in our DFT code, 3 runs (118 atoms): 1,241 to 1,496 s each on 16 vCPUs (AMD EPYC)."]}